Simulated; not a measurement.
{"property": "binding energies and charge levels of a defect pair", "host": "wurtzite AlN", "formula": "AlN", "space_group": "P6_3mc", "defect": "B on a site of Al next to S on a site of N", "symbol": "B_Al–S_N", "method": "The defects' values and the gaps are calculated by DFT, and not measured. The main ones are the hybrid HSE06's, with PBE0's and r²SCAN's beside them where those were obtained. The program is the DFT code, a plane-wave PAW code, at 420 eV, with one mean-value k-point in each supercell. In every functional the cell is held at r²SCAN's lattice, and the host's sites and the distances between them are r²SCAN's. At each charge r²SCAN relaxed many starts in the small cell (sites, bonds made or broken, spins and random moves), and the best of those in the main cell. HSE06 then relaxed the best few at the charges that might be stable, with further starts where a carrier might settle on one atom. PBE0, whose gap is wider, relaxed HSE06's lowest states again. Charged cells have Kumagai and Oba's correction (Phys. Rev. B 89, 195205), by our own code, with the static permittivity. Band edges are the perfect crystal's in the same functional, a hybrid's from a coarse mesh plus r²SCAN's change to a fine one, and they aren't shifted to the measured gap. As a check of the size, r²SCAN's lowest structures were relaxed again in the large cell. There is no spin–orbit coupling, dispersion term or vibrational energy. Each run's spin is collinear and fixed. Open shells with no net spin were tried only on dangling bonds in a covalent crystal, or where some moments had turned over by themselves. Holes on separate anions were mostly tried only with parallel spins, so their net spin is undecided.", "known_error": "Against 60 measured levels of pairs, most of them in Si and none a deep one in an oxide, this method's HSE06 missed by 0.09 eV on average and by at most 0.42, so close levels or spins may be in the wrong order, and 14 of the 60 came out metastable or at or beyond a band's edge. Against 18 measured binding energies HSE06 missed by 0.21 eV on average and by at most 0.74, nearly always binding too strongly. Other functionals' values weren't checked against measurements. Levels in wide-gap oxides and nitrides are probably less sure, since they move with the share of exact exchange. The large cell moved about 95% of r²SCAN's levels and bindings by 0.09 eV or less, though it tends to move a layered host's further. Searching 61 defects again, with three times the random moves, found a lower state in HSE06 for 5 of them, by 0.2 to 0.5 eV, and at 7 of 183 stable charges.", "definitions": "The two parts are nearest neighbours of their kinds of site, and an interstitial lies beside its partner or on an atom beside it. A binding energy is the separate parts' energy less the pair's, so it's positive where they attract. At a fixed charge the parts share it in the cheapest way that their counted states allow, which may leave a hole (h⁺) or an electron (e⁻) to the crystal. At a given Fermi level each has its own stable charge, and electrons come and go at that level. A neutral defect is the lowest of its neutral state and its charged ones with their carriers given to the crystal, at the band's edge or self-trapped. Each charge has the lowest sites, shape and spin that were found for it, so a level may join states on unlike sites. Levels are thermodynamic. Stable charges, structures and unlabelled values are HSE06's. A level at or just beyond an edge is of a localised state, and may lie inside the real gap, above all where HSE06's is too narrow. Another functional's values are for the same charges, from its own valence band, and may lie outside its own gap. They're left out where no such state was obtained in it, or its lowest isn't counted. A state isn't counted if a carrier has over 30% of its weight spread on the far half of the atoms, so shallow, hydrogen-like levels are missing, and such a donor or acceptor shows as charged across the gap. Nor is one in which the host breaks down at an extreme charge, by joining its anions with more holes than the parts bring or by further atoms leaving their sites, though most that have a milder charge's shape do count, as do most pairs with v_O at +2. Such states weren't searched in full. A state's energy is its cell's less the perfect cell's, with its electrons exchanged at the valence band's top and no reservoir for its atoms. Its nearest atoms are in Å from its middle. An atom's moment is the spin in its share of the cell, which can be a neighbour's dangling bond's. A small v is a vacancy.", "notes_with_values_in_HSE06_unless_they_name_another_method": [], "band_gap_eV": {"HSE06": 5.6, "PBE0": 6.32, "r2SCAN": 4.88}, "binding_energies": {"at_fixed_charge": [{"reaction": "B_Al(0) + S_N(+1) → B_Al–S_N(+1)", "binding_eV": {"HSE06": 1.1, "PBE0": 1.1, "r2SCAN": 1.11, "r2SCAN_in_the_large_cell": 1.05}}, {"reaction": "B_Al(0) + S_N(0) + e⁻ → B_Al–S_N(-1)", "binding_eV": {"HSE06": 1.74}}], "by_fermi_level_in_HSE06": [{"fermi_level": "the valence band's top", "reaction": "B_Al(+1) + S_N(+1) + e⁻ → B_Al–S_N(+1)", "binding_eV": {"HSE06": 0.56}}, {"fermi_level": "mid-gap", "reaction": "B_Al(0) + S_N(+1) → B_Al–S_N(+1)", "binding_eV": {"HSE06": 1.1}}, {"fermi_level": "the conduction band's bottom", "reaction": "B_Al(0) + S_N(0) + e⁻ → B_Al–S_N(-1)", "binding_eV": {"HSE06": 1.74}}], "between_neutral_defects_in_HSE06": {"binding_eV": {"HSE06": 1.24}, "with_their_carriers_in_the_crystal": []}, "further_apart_in_r2SCAN": {"charge": 1, "about": "Some pairings beyond nearest neighbours, on the nearest pair's kinds of site, each relaxed once at its spin, with no search. A negative energy means that it's bound more strongly.", "pairings": [{"sites_apart_Å": 3.08, "energy_above_the_nearest_pair_eV": {"r2SCAN": 1.4}}, {"sites_apart_Å": 3.64, "energy_above_the_nearest_pair_eV": {"r2SCAN": 1.16}}, {"sites_apart_Å": 3.64, "energy_above_the_nearest_pair_eV": {"r2SCAN": 1.2}}, {"sites_apart_Å": 4.37, "energy_above_the_nearest_pair_eV": {"r2SCAN": 0.99}}]}}, "stable_charges_in_HSE06": [1, -1], "charge_transition_levels": [{"transition": "(+1/-1)", "above_valence_band_eV": {"HSE06": 5.13, "PBE0": 5.5, "r2SCAN": 4.54, "r2SCAN_in_the_large_cell": 4.55}, "below_conduction_band_in_HSE06_eV": 0.47}], "levels_of_metastable_charges_between": [{"transition": "(+1/0)", "above_valence_band_eV": {"HSE06": 5.15, "PBE0": 5.54, "r2SCAN": 4.5, "r2SCAN_in_the_large_cell": 4.51}, "below_conduction_band_in_HSE06_eV": 0.44}, {"transition": "(0/-1)", "above_valence_band_eV": {"HSE06": 5.1, "PBE0": 5.47, "r2SCAN": 4.58, "r2SCAN_in_the_large_cell": 4.59}, "below_conduction_band_in_HSE06_eV": 0.5}], "parts_alone": {"B_Al": {"stable_charges_in_HSE06": [1, 0], "charge_transition_levels": [{"transition": "(+1/0)", "above_valence_band_eV": {"HSE06": 0.54, "PBE0": 0.92, "r2SCAN": 0.04, "r2SCAN_in_the_large_cell": 0.04}, "below_conduction_band_in_HSE06_eV": 5.06}]}, "S_N": {"stable_charges_in_HSE06": [1, 0], "charge_transition_levels": [{"transition": "(+1/0)", "above_valence_band_eV": {"HSE06": 5.29, "PBE0": 5.67, "r2SCAN": 4.65, "r2SCAN_in_the_large_cell": 4.67}, "below_conduction_band_in_HSE06_eV": 0.3}], "levels_at_or_just_beyond_an_edge_in_HSE06": [{"transition": "(0/-1)", "above_valence_band_eV": {"HSE06": 5.71, "PBE0": 6.09, "r2SCAN": 5.27, "r2SCAN_in_the_large_cell": 5.22}, "below_conduction_band_in_HSE06_eV": -0.11, "below_conduction_band_in_PBE0_eV": 0.24}]}}, "states": [{"method": "HSE06", "charge": 3, "stable_for_fermi_levels_eV": null, "net_spin_μB": 0, "structure": "One B lies 0.49 Å from a 4-fold site of Al, with 3 N at 1.50 to 1.57 Å and 1 S at 2.11 Å. One S lies 0.53 Å from a 4-fold site of N, with 1 N at 1.80 Å, 1 B at 2.11 Å and 3 Al at 2.26 to 2.65 Å. Those two atoms are 2.11 Å apart. Of the host's other atoms, these have drawn apart: Al–N from 1.89 to 2.97 Å.", "energy_eV": {"HSE06": -135.077}, "of_which_Kumagai_Oba_correction_eV": 1.783}, {"method": "HSE06", "charge": 2, "stable_for_fermi_levels_eV": null, "net_spin_μB": 1, "structure": "One S lies on a 4-fold site of N, with 1 B at 1.92 Å, 3 Al at 2.26 to 2.34 Å and 2 N at 2.80 Å. One B lies 0.59 Å from a 4-fold site of Al, with 2 N at 1.45 Å and 1 S at 1.92 Å. Those two atoms are 1.92 Å apart. Its largest moments, in μB, are 0.77 on N.", "energy_eV": {"HSE06": -135.68}, "of_which_Kumagai_Oba_correction_eV": 0.84}, {"method": "HSE06", "charge": 1, "stable_for_fermi_levels_eV": [0.0, 5.13], "net_spin_μB": 0, "structure": "One B lies 0.33 Å from a 4-fold site of Al, with 3 N at 1.60 Å and 1 S at 2.04 Å. One S lies on a 4-fold site of N, with 1 B at 2.04 Å, 3 Al at 2.23 to 2.27 Å and 3 N at 2.83 to 2.84 Å. Those two atoms are 2.04 Å apart.", "energy_eV": {"HSE06": -136.12}, "of_which_Kumagai_Oba_correction_eV": 0.216, "nearest_atoms": ["B 0.83 0.48 0.35", "S -0.83 -0.48 -0.35", "N 0.63 0.36 1.94", "N 2.00 -0.42 -0.27", "N 0.64 1.94 -0.27", "Al -0.98 -2.60 0.31", "Al -2.75 0.45 0.31", "Al -0.99 -0.57 -2.61"]}, {"method": "HSE06", "charge": 0, "stable_for_fermi_levels_eV": null, "net_spin_μB": 1, "structure": "One B lies 0.75 Å from a 4-fold site of Al, with 3 N at 1.60 to 1.61 Å. One S lies on a 4-fold site of N, with 3 Al at 2.18 to 2.21 Å and 1 B at 2.52 Å. Those two atoms are 2.52 Å apart. Its largest moments, in μB, are 0.47 on B.", "energy_eV": {"HSE06": -130.965}, "of_which_Kumagai_Oba_correction_eV": 0}, {"method": "HSE06", "charge": -1, "stable_for_fermi_levels_eV": [5.13, 5.6], "net_spin_μB": 0, "structure": "One B lies 0.94 Å from a 4-fold site of Al, with 3 N at 1.67 to 1.68 Å and 2 Al at 2.20 to 2.21 Å. One S lies on a 4-fold site of N, with 3 Al at 2.17 to 2.20 Å and 1 B at 2.71 Å. Those two atoms are 2.71 Å apart.", "energy_eV": {"HSE06": -125.868}, "of_which_Kumagai_Oba_correction_eV": 0.183, "nearest_atoms": ["B 1.12 0.64 0.42", "S -1.12 -0.64 -0.42", "N 0.35 1.86 -0.42", "N 1.78 -0.64 -0.43", "N 0.44 0.25 1.91", "Al -1.24 -2.72 0.19", "Al -2.98 0.29 0.20", "Al 3.28 0.34 0.22", "Al -1.23 -0.71 -2.62", "Al 1.95 2.67 0.22"], "next_state_found": {"method": "HSE06", "higher_by_eV": {"HSE06": 0.31}, "net_spin_μB": 0, "structure": "One B lies 0.97 Å from a 4-fold site of Al, with 2 N at 1.58 to 1.59 Å, 1 S at 1.93 Å and 2 Al at 2.17 to 2.18 Å. One S lies on a 4-fold site of N, with 1 B at 1.93 Å, 3 Al at 2.22 to 2.23 Å and 2 N at 2.86 Å. Those two atoms are 1.93 Å apart."}}, {"method": "HSE06", "charge": -2, "stable_for_fermi_levels_eV": null, "net_spin_μB": 1, "structure": "One S lies on a 4-fold site of N, with 3 Al at 2.18 to 2.24 Å and 1 B at 2.81 Å. One B lies between the sites, with 2 N at 1.58 to 1.59 Å and 4 Al at 2.15 to 2.28 Å. A 4-fold site of Al is empty, 1.65 Å from the S and 1.48 Å from the B. Those two atoms are 2.81 Å apart. Its largest moments, in μB, are 0.47 on B and 0.11 on N.", "energy_eV": {"HSE06": -119.369}, "of_which_Kumagai_Oba_correction_eV": 0.714}, {"method": "HSE06", "charge": -3, "stable_for_fermi_levels_eV": null, "net_spin_μB": 0, "structure": "One S lies on a 4-fold site of N, with 3 Al at 2.18 to 2.23 Å. One B lies between the sites, with 2 N at 1.64 to 1.65 Å and 4 Al at 2.06 to 2.22 Å. A 4-fold site of Al is empty, 1.65 Å from the S and 1.46 Å from the B. Those two atoms are 2.85 Å apart.", "energy_eV": {"HSE06": -113.504}, "of_which_Kumagai_Oba_correction_eV": 1.661}], "search": {"charges_tried": [-3, -2, -1, 0, 1, 2, 3], "r2SCAN_relaxations_in_the_small_cell": 393, "r2SCAN_relaxations_in_the_main_cell": 48, "HSE06_relaxations": 19}, "host_crystal": {"lattice": "relaxed in r²SCAN", "primitive_cell_Å": ["3.1066 0.0000 0.0000", "-1.5533 2.6904 0.0000", "0.0000 0.0000 4.9785"], "atoms_Å": ["Al 0.0000 1.7936 0.0010", "Al 1.5533 0.8968 2.4902", "N 0.0000 1.7936 1.9008", "N 1.5533 0.8968 4.3900"], "static_permittivity_in_r2SCAN_xx_yy_zz": [7.7, 7.7, 9.1], "supercells": {"small": {"atoms": 72, "nearest_image_Å": 9.6}, "main": {"atoms": 160, "nearest_image_Å": 12.4, "matrix": [[-4, 0, 0], [1, -2, 2], [2, 5, 0]], "k_point": [0.188, 0.145, 0.25]}, "large": {"atoms": 320, "nearest_image_Å": 15.9}}}, "run_times": ["search of many r²SCAN relaxations, four at a time, in the small cell, 10 runs (72 atoms): 371 to 866 s each on 16 vCPUs (AMD EPYC).", "r²SCAN relaxation, in the main cell, 54 runs: 26 to 185 s each on 8 vCPUs (AMD EPYC, Intel Xeon).", "HSE06 band edges, in the primitive cell (4 atoms): 8 s on 32 vCPUs (AMD EPYC).", "r²SCAN band edges, in the primitive cell, 2 runs (4 atoms): 6 to 10 s each on 32 vCPUs (AMD EPYC).", "HSE06 relaxation, in the main cell, 20 runs: 5 to 10 s each on one H100.", "r²SCAN relaxation, in the large cell: 29 s on 32 vCPUs (AMD EPYC).", "r²SCAN relaxation, in the large cell, 3 runs: 5 to 6 s each on one H100.", "PBE0 relaxation, in the main cell, 4 runs: 4 to 6 s each on one H100.", "PBE0 band edges, in the primitive cell (4 atoms): 9 s on 32 vCPUs (AMD EPYC)."]}